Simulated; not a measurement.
{"formula": "La2Mg3Sn2", "space_group": "C2/m", "property": "Mössbauer parameters", "of": {"nucleus": "119Sn"}, "method": {"name": "r²SCAN", "program": "dft", "known_error": "In our tests its isomer shifts missed 27 measured ones by 0.12 mm/s on average, and its splittings were typically a quarter off, and too large for tin(II)."}, "notes": ["The parameters are for atoms at rest. Velocities are for the γ ray of 23.87 keV. The splitting has the sign of eQVzz, for the excited level's tabulated quadrupole moment Q of −132 mb (Stone, IAEA, INDC(NDS)-0833, 2021).", "The isomer shift is against CaSnO₃ or SnO₂, from the density at the nucleus by a straight line that is fitted to the measured shifts of 27 sites. How well it ranks similar crystals hasn't been tested.", "Spin–orbit coupling is left out, which can move the gradients at and beside Sn. In our tests it moved some heavy elements' by next to nothing, and Bi's in Bi₂Se₃ by over half.", "Where the asymmetry is near 1, the signs and Vzz's axis say little."], "values": {"sites": {"Sn": {"isomer_shift_mm_per_s": 1.87, "quadrupole_splitting_mm_per_s": -0.8, "Vzz_1e21_V_per_m2": 8.55, "asymmetry": 0.92, "Vzz_axis": "at 65° to its shortest bond (to Mg)"}}}, "structure": {"cell": {"a": 11.558, "b": 4.712, "c": 7.618, "beta": 111.56}, "sites": [["La", "4i", 0.3527, 0, 0.2229], ["Mg", "2a", 0, 0, 0], ["Mg", "4i", 0.1087, 0, 0.4306], ["Sn", "4i", 0.3491, 0, 0.7671]], "relaxed_in": "r²SCAN", "starting_structure": "a calculated one from the Alexandria database"}, "ground_state": {"method": "r²SCAN", "program": "dft", "energy_above_hull_meV_per_atom": 80, "magnetic_order": "none"}, "notes_on_the_results": {"notes": ["By Löwdin's projections, Sn's valence shell holds 1.54 s and 3.71 p electrons, of which the p orbital along the axis of Vzz holds 1.19 electrons, and the two across it 1.26 each on average. These counts move charge from anions to cations, so they compare only between sites with like neighbours, and to about 0.03 electron. In our tests an imbalance of under 0.2 electron followed the gradient poorly. In a few test crystals an s electron was worth about +3.6 mm/s of shift, and a p electron −0.4."]}, "run_times": {"this_property": ["r²SCAN single point with electric field gradients, 2 runs (7 atoms): 12 s (972 k-points) and 28 s (2,112 k-points) on 16 vCPUs (AMD EPYC).", "r²SCAN single point (7 atoms, 525 k-points): 13 s on 16 vCPUs (AMD EPYC).", "Together these used 14 vCPU-minutes."]}}